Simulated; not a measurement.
{"formula": "Tl3AgU2Se6", "space_group": "C2/m", "property": "relaxed structure and formation energy", "method": {"name": "r²SCAN+rVV10", "program": "dft", "known_error": "On compounds of Pa to Cm in our tests, with or without rVV10, it missed over 50 measured formation enthalpies by 0.07 to 0.08 eV per atom and 147 volumes by 2.2% on average. Its competing phases and elements may have used any of our builds. Put on one zero, their energies agreed within 0.13 meV per atom in nine of ten, but about one magnetic run in fifty ended in another state."}, "notes": ["A learned potential took the relaxation's first steps, and DFT finished it. No distortion of lower symmetry was looked for, except any that an order of spins or orbitals brings, so the crystal may be unstable against one.", "The values with spin–orbit coupling rest on a further run, with no atom moved and the spins started along c. All the others leave it out. With Pa to Cm we haven't tested the coupling's effect on the formation energy against measurement, and it can differ much between functionals and between programs.", "The hull is built from a list of measured and predicted phases of these elements, in the same method. Most of those were relaxed by a learned potential and then loosely by DFT, which in a few left the potential's cell as it was.", "In our tests the cohesive energies of 22 transition metals missed by 0.4 eV per atom on average, and a compound carries its elements' errors in proportion.", "In our tests the cohesive energies of Th to Cm missed by up to 1 eV per atom.", "Without spin–orbit coupling, which lowers free atoms of Tl, Pb, Bi and Po, the cohesive energy is too high.", "A label such as Tl1 counts that element's sites, in the structure's order.", "The formation energy is relative to hcp Tl, fcc Ag, α-U and trigonal Se.", "Our list of phases has no other structure of this formula, so none was compared.", "A partly filled 5f shell has several states in r²SCAN, and a calculation can end in one that is up to 0.1 eV per atom above the lowest, with another gap and another ranking of the magnetic orders.", "The moments on uranium are the spins alone, without the orbital moment, which opposes the spin and is usually as large or larger. The real moments on uranium, and their order, may be quite different, or they may vanish.", "Uranium has no stable isotope, so this crystal is radioactive.", "r²SCAN+rVV10 can give a metal moments that are too large, or that the real one lacks, and can choose the wrong order."], "caution": "Some of these results are doubtful; see the notes after them.", "structure": {"cell": {"a": 7.12, "b": 12.355, "c": 8.067, "beta": 106.73}, "sites": [["Tl", "2a", 0, 0, 0], ["Tl", "4g", 0, 0.3399, 0], ["Ag", "2d", 0, 0.5, 0.5], ["U", "4h", 0, 0.1672, 0.5], ["Se", "4i", 0.2233, 0, 0.7016], ["Se", "8j", 0.2447, 0.3248, 0.7124]], "relaxed_in": "r²SCAN+rVV10", "before_relaxation": {"source": "a calculated one from the Alexandria database", "space_group": "C2/m", "cell": {"a": 7.168, "b": 12.449, "c": 8.154, "beta": 106.7}, "sites": [["Tl", "2a", 0, 0, 0], ["Tl", "4g", 0, 0.3392, 0], ["Ag", "2d", 0, 0.5, 0.5], ["U", "4h", 0, 0.1675, 0.5], ["Se", "4i", 0.221, 0, 0.6997], ["Se", "8j", 0.2444, 0.3246, 0.7092]]}}, "values": {"formation_energy_eV_per_atom": -0.974, "energy_above_hull_meV_per_atom": 26, "cohesive_energy_eV_per_atom": 4.18, "band_gap_eV": 0.0, "states_at_fermi_level_per_eV_per_atom": 0.17, "unenhanced_sommerfeld_coefficient_mJ_per_K2_per_mol_of_atoms": 0.4, "density_g_per_cm3": 8.17, "volume_Å3_per_atom": 28.31, "magnetic_order": "ferromagnetic", "kind_of_order_is_decided_in_this_method": false, "net_moment_μB_per_formula_unit": 4.0, "formation_energy_with_spin_orbit_eV_per_atom": -0.954, "band_gap_with_spin_orbit_eV": 0.0, "states_at_fermi_level_with_spin_orbit_per_eV_per_atom": 0.32, "dimensions_of_bonding": 3, "is_polar": false, "nearest_neighbours_Å": {"U–Se": 2.82, "Ag–Se": 2.89, "Tl–Se": 3.23}, "neighbours": {"Tl1": "6 Se (2 at 3.24 and 4 at 3.31 Å) [TlSe₆ octahedron, angles 77 to 103°]", "Tl2": "6 Se (2 at 3.23, 2 at 3.28 and 2 at 3.29 Å) [TlSe₆ octahedron, angles 76 to 106°]", "Ag": "6 Se (2 at 2.89 and 4 at 2.99 Å) [AgSe₆ octahedron, angles 87 to 93°]", "U": "6 Se (2 at 2.82 and 4 at 2.84 Å) [USe₆ octahedron, angles 86 to 93°]", "Se1": "2 U at 2.82 Å, 1 Ag at 2.89 Å and 3 Tl (1 at 3.24 and 2 at 3.29 Å)", "Se2": "2 U at 2.84 Å, 1 Ag at 2.99 Å and 3 Tl (1 at 3.23, 1 at 3.28 and 1 at 3.31 Å)"}, "shortest_distances_of_other_pairs_Å": {"Tl–Tl": 3.96}, "lowest_mixture_of_other_formulas": [{"formula": "Tl2USe3", "space_group": "Fddd", "share_of_atoms": 0.5, "formation_energy_eV_per_atom": -1.031, "structure_is_from": "Alexandria"}, {"formula": "TlAgUSe3", "space_group": "Cmcm", "share_of_atoms": 0.5, "formation_energy_eV_per_atom": -0.97, "structure_is_from": "OQMD"}], "energy_above_that_mixture_meV_per_atom": 26}, "notes_on_the_results": {"notes": ["The states at the Fermi level are averaged over about 0.1 eV. Its bands overlap so little that this average may be what gives it most of them, so they and the Sommerfeld coefficient are only rough.", "Through its 6 Se, each Tl shares edges with 6 Tl, 2 Ag and 4 U, and corners with 2 Ag and 4 U. Through its 6 Se, Ag shares edges with 6 Tl and 6 U, and corners with 6 Tl. Through its 6 Se, U shares edges with 6 Tl, 3 Ag and 3 U, and corners with 6 Tl.", "The magnetic order is undecided, since the states that were compared may fill their orbitals differently.", "The gap depends on the magnetic order: on the k-points of the final runs in r²SCAN+rVV10, an order with opposed spins at +17.4 meV per U has a gap of about 0.4 eV, where the given order has none.", "It has no gap, as the valence and conduction bands overlap, by at least 0.04 eV. r²SCAN puts the filled 5f levels of uranium too high and the empty ones too low, which can close a gap, and then makes its magnetic order unreliable.", "With spin–orbit coupling any gap is at most 0.02 eV.", "Its bands, in r²SCAN+rVV10, touch or overlap only slightly, and that functional can close a real gap."]}, "run_times": {"relaxation_and_ground_state": ["The learned potential PET-OMat, first guess at the structure, which DFT may not use (12 atoms): 9 s on 4 vCPUs (AMD EPYC).", "r²SCAN+rVV10 single point (12 atoms, 30 k-points, spin-polarised): 80 s on 4 vCPUs (Intel Xeon).", "r²SCAN+rVV10 single point, 16 runs (light settings): from 10 s (12 atoms, 100 k-points) to 80 s (24 atoms, 64 k-points, spin-polarised) on 16 vCPUs (Intel Xeon), summing to 13 min.", "r²SCAN+rVV10 relaxation, 7 runs (spin-polarised): from 3.5 min (24 atoms, 72 k-points, 2 steps) to 8.1 min (24 atoms, 32 k-points, 9 steps) on 16 vCPUs, summing to 39 min.", "r²SCAN+rVV10 relaxation, 4 runs (24 atoms, spin-polarised): from 8.1 min (60 k-points, 2 steps) to 27 min (32 k-points, 9 steps) on 32 vCPUs (Intel Xeon), summing to 69 min.", "r²SCAN+rVV10 single point (24 atoms, 72 k-points, spin-polarised): 7.2 min on 32 vCPUs (Intel Xeon).", "r²SCAN+rVV10 single point (24 atoms, 60 k-points, spin-polarised): 5.4 min on 16 vCPUs (Intel Xeon).", "r²SCAN+rVV10 single point with band energies, 2 runs (12 atoms, 294 k-points, bands at 217 k-points, spin-polarised): 1.7 to 2.1 min each on 16 vCPUs (Intel Xeon).", "r²SCAN+rVV10 single point with band energies, 4 runs (12 atoms, 294 k-points, spin-polarised): from 2.5 min (bands at 15 k-points) to 3.0 min (bands at 217 k-points) on 16 vCPUs (Intel Xeon), summing to 11 min.", "r²SCAN+rVV10 single point with density of states (12 atoms, 4×4×4 k-mesh, 8×8×8 k-mesh for the density of states, spin-polarised): 54 s on 16 vCPUs (Intel Xeon).", "r²SCAN+rVV10+SOC single point with density of states (12 atoms, 4×4×4 k-mesh, 8×8×8 k-mesh for the density of states): 15 min on 16 vCPUs (Intel Xeon).", "r²SCAN+rVV10+SOC single point with band energies (12 atoms, 4×4×4 k-mesh, bands at 16 k-points): 68 s on 16 vCPUs (Intel Xeon).", "Together these used 64 vCPU-hours."]}}